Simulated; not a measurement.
{"formula": "La2Sc", "space_group": "P-62m", "property": "orbital make-up of the electronic states", "method": {"name": "r²SCAN, with Löwdin's projections of the states", "program": "our DFT code", "known_error": "In our tests on 61 crystals, our DFT code and VASP agreed within 0.05 eV on a centre and 1 point on a share nine times in ten, but another choice of orbitals often changes a share by 10 to 60% of itself, and typically moves a centre by 0.1 eV, or by 0.3 for an early metal's d and 0.7 for a metal's p."}, "notes": ["Our DFT code projects the states on free atoms' orbitals, made orthogonal by Löwdin's method, and our own script averages over energy, so counts and shares are approximate.", "A shell's centre is the mean energy of the middle 80% of its filled states, over all its element's atoms, and its marks are the means around their 10% and 90% points. Its count includes its share of the bonds, so a formally empty shell has one too.", "Energies are from the Fermi level, and states are counted down to −12 eV, or −17 for La 5d and Sc 3d. A shell may have gaps between its marks, so its centre is a mean and needn't be a level. Weight in a distant band can pull a mark far out, and the centre too.", "Densities of states are of both spins, and are converged to about 5%, except beside narrow peaks and in dips. Those at the Fermi level are averaged over about 0.1 eV, so beside a steep edge they take in its tail.", "The rest of the states lies in shells that aren't named, such as most elements' outer s, or in no orbital, as between the atoms. Most metals' empty p shells aren't projected on, so their neighbours' counts and shares take in part of that weight.", "The d shells of La and Sc are wide enough to take in part of the neighbours' states, so their weight in the filled states and at the Fermi level can be too high.", "The f shell of La is empty in the free atom, so its count is mixed in from other states, and its weight in the filled states and at the Fermi level depends much on the projection."], "caution": "The crystal's structure or ground state is in some doubt; see the notes after the results.", "structure": {"cell": {"a": 9.82, "c": 3.557}, "sites": [["La", "3f", 0.357, 0, 0], ["La", "3g", 0.6945, 0, 0.5], ["Sc", "1a", 0, 0, 0], ["Sc", "2d", "1/3", "2/3", 0.5]], "relaxed_in": "r²SCAN", "starting_structure": "a calculated one from the Alexandria database"}, "values": {"filled_shells": {"La 5d": {"electrons_per_atom": 2.5, "centre_eV": -1.07, "lower_mark_eV": -2.1, "upper_mark_eV": -0.3}, "La 4f": {"electrons_per_atom": 0.1, "centre_eV": -0.6, "lower_mark_eV": -1.4, "upper_mark_eV": -0.1}, "Sc 3d": {"electrons_per_atom": 1.6, "centre_eV": -0.75, "lower_mark_eV": -1.6, "upper_mark_eV": -0.1}}, "states_at_the_fermi_level_per_eV_per_atom": 1.47, "mean_states_per_eV_per_atom_in_ranges_from_the_fermi_level": {"−1.5 to 0 eV": 1.4, "−0.3 to 0 eV": 1.24, "0 to 0.3 eV": 1.54, "0 to 1.5 eV": 1.8}, "shares_at_the_fermi_level_percent": {"La 5d": 48, "Sc 3d": 32, "La 4f": 7, "the rest": 12}, "states_at_the_fermi_level_per_eV_per_atom_of_its_element": {"La 5d": 1.06, "La 4f": 0.16, "Sc 3d": 1.43}}, "ground_state": {"method": "r²SCAN", "program": "our DFT code", "energy_above_hull_meV_per_atom": 72, "magnetic_order": "antiferromagnetic"}, "notes_on_the_results": {"notes": ["Within 1.5 eV of the Fermi level the density of states, per eV and atom and averaged over about 0.1 eV, is highest (2.81) at the upper end of that range. Within 1.5 eV of the Fermi level it is lowest (1.01) at −0.35 eV.", "The remaining notes are on the crystal's structure and ground state.", "DFT often gives a metal weak moments that the real one lacks, so this one's may not be real.", "In its magnetic order, a distortion shifts atoms by up to 0.03 Å, which is averaged out in the structure that is given."]}, "run_times": {"this_property": ["Our DFT code, r²SCAN single point with density of states (36 atoms, 100 k-points, 700-point k-mesh for the density of states, spin-polarised): 2.3 h on 16 vCPUs (Intel Xeon).", "Our DFT code, r²SCAN single point with density of states (36 atoms, 100 k-points, 700-point k-mesh for the density of states, spin-polarised): 2.2 h on 32 vCPUs (Intel Xeon).", "Our DFT code, r²SCAN single point with density of states, with its SCF unconverged (36 atoms, 100 k-points, 700-point k-mesh for the density of states, spin-polarised): 71 min on 16 vCPUs (Intel Xeon).", "Together these used 126 vCPU-hours."]}}